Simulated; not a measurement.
{"film": "amorphous In–Ga–Zn oxide (In:Ga:Zn = 2:1:3)", "defect": "an added water molecule", "series": "Water molecules in amorphous In–Ga–Zn oxide (In:Ga:Zn = 2:1:3), from site to site", "method": "Plane-wave PAW DFT in our DFT code, at the one k-point (¼, ¼, ¼) and at the film's own fixed lattice. r²SCAN found the structures, with the middle of a smooth cutoff at 330 eV in the searches and then at 540 eV. HSE06, DD-PBE0 and HISS are single points at those structures, at 510 eV. DD-PBE0 has 1/ε∞ = 0.26 of exact exchange, by the film's calculated ε∞, and HISS is a double range-separated hybrid. An even number of electrons was relaxed without spin, and then tested for a lower magnetic state in r²SCAN, but not in the hybrids. \"HSE06, relaxed\" is no single point, but has each structure converged again in HSE06. At each charge DFT relaxed starting structures about the site. Where a first round of those gave a form of the wanted sort, with an even number of electrons, a learned potential proposed more. The lowest form of that sort was taken, which needn't be the lowest in the cell. Where hops were searched, it then settled, step by step, into any lower minimum that it reaches with its charge kept, either over less than 0.2 eV or, if that minimum is no hop away, by a way no higher than its lowest hop. The film wasn't annealed about it. Only the neutral molecule was searched, whole or split into two hydroxyls. For those, each H in turn was also tried on every O within 6 Å of the chosen one, so they needn't be neighbours. The first starts lay within about 3.5 Å of the chosen O, and were followed wherever they relaxed to. No dispersion correction was added, which would lower a molecule's energy in the film. Its turning and rattling are treated as harmonic vibrations, which is crude in a wide void. A formation energy counts from the free molecule at rest. The edges are from a 2×2×2 mesh through Γ. Electrons that spread over more than a quarter of the atoms are the band's, and give no value. Atoms' charges and spins, lengths and harmonic wavenumbers are r²SCAN's, the last with all but the defect's own atoms held. A free energy adds the ideal gases, those atoms' modes and an O₂'s spin states, less the chosen O's three modes for each O of the film that those atoms include or replace, and no other change in the film's vibrations or edges. To see whether the glass itself had relaxed, each of r²SCAN's forms was undone and relaxed, which can miss a gain. A form one hop away wasn't, and may include one. It's the end of a hop that was recorded, and others may end lower. In, Ga and Zn count as bonded to O, F or N within 2.65, 2.35 and 2.5 Å, and to Cl within 0.35 more. Two anions are bonded within 2.1 Å, or 2.3 with Cl. A metal's count of O leaves out an added O₂. Its bond to O is broken or made if it passes that length by 0.15 Å on both sides. Coordinates are in Å from the middle of the defect's anions, or from the O that has most of a lone hole, as are a form's distances to the chosen site and to other forms. The film's change leaves out any atom that is added or taken out, with its bonds.", "film's_making": "The film is modelled by 7 cubic, periodic and stoichiometric cells of 162 atoms, with no surface and no hydrogen of their own. A learned potential cooled each from a melt, at 10 K/ps from 1,900 to 700 K, at no pressure. 3 more of this film's cells were dropped for beginning to crystallise. r²SCAN relaxed the cells to zero pressure, though a cube keeps a shear stress of about 1 GPa, and aged them: it put a vacancy (neutral, and +2) or a proton at each O, or a hydride beside each metal atom, relaxed, undid that and relaxed again, and kept any form that was over 0.04 eV lower with no O–O or metal–metal bond. A wider search can still find lower ones. A sputtered or ALD film isn't made so, and its structure may differ.", "known_errors": "At 30 sites of ten such defects in three compositions, r²SCAN's search was repeated with up to twice the starts and other random shakes. Of their 55 forms, 51 kept their energy within 0.05 eV. The other four differed by 0.3 to 0.5 eV (20 to 35% of r²SCAN's mean gap), two each way, so a search can miss a lower form. In cells four times as large, relaxed again in r²SCAN at the lower cutoff and with no new search, 55 formation energies moved by 0.13 eV, and 39 levels by 0.12 (root mean squares; both about 9% of that gap). Those of charged added O, of two holes and of two trapped electrons moved by up to 0.5. At the same structures, 16 r²SCAN levels differed in VASP by 0.04 eV, and 47 formation energies by 0.08 (root mean squares; 3 and 6% of that gap).", "lab_check": "No energy or level of this defect in an amorphous film was compared with a measurement, so those and their trends with composition are unchecked. In crystals, the enthalpies of making Zn(OH)₂, GaOOH and In(OH)₃ from their metals' oxides and water vapour were compared with measured ones, at 298 K and with r²SCAN's harmonic modes. HSE06's were 20% off (0.14 eV for each H₂O; a root mean square), within our bar of 0.2 eV, DD-PBE0's 19%, HISS's 18% and r²SCAN's 6%. HSE06's changes between metals were off by 97% of the measured changes (0.2 eV), which misses our bar of 50%, mostly as it binds GaOOH's water too weakly. The other hybrids' were about as far off, and r²SCAN's by 25%.", "cell": {"atoms": "In24 Ga12 Zn36 O90", "side_Å": 12.56, "film's_density_g/cm³": 6.06}, "site": "cell 6, site 131, an O that was chosen beside its cell's widest void", "cell's_gap_eV": {"r²SCAN": 1.0, "HSE06": 2.11, "DD-PBE0": 2.89, "HISS": 3.0, "HSE06, relaxed": 2.18}, "charges": [{"charge": "0", "starting_structures": "175", "it_is": "two hydroxyls", "its_anions": [{"atom": "O", "its_metals_(and_how_many_O_each_has)": "Zn at 2.03 Å (4 O), Zn at 2.23 Å (6 O), In at 2.27 Å (6 O)", "Bader_charge_e": -1.27}, {"atom": "O", "its_metals_(and_how_many_O_each_has)": "Ga at 1.89 Å (5 O), Zn at 1.99 Å (5 O), Zn at 2.20 Å (5 O)", "Bader_charge_e": -1.3}], "hydrogen": [{"nearest_O_Å": 1.061, "next_O_Å": 1.35, "between_those_O_Å": 2.41, "nearest_O's_metals": "Ga at 1.89 Å (5 O), Zn at 1.99 Å (5 O), Zn at 2.20 Å (5 O)", "other_H_Å": 7.023, "Bader_charge_e": 0.64}, {"nearest_O_Å": 0.973, "next_O_Å": 1.98, "between_those_O_Å": 2.81, "nearest_O's_metals": "Zn at 2.03 Å (4 O), Zn at 2.23 Å (6 O), In at 2.27 Å (6 O)", "other_H_Å": 7.023, "Bader_charge_e": 0.59}], "from_the_chosen_site_Å": 2.52, "film's_change": {"furthest_move": "Zn by 0.96 Å", "move_over_0.5_Å": "1 Zn, 5 O, 1 In and 1 Ga", "bonds_broken": "2 In–O, 1 Ga–O and 1 Zn–O", "bonds_made": "2 In–O and 1 Zn–O"}, "atoms_within_3.5_Å_xyz": "O 0.11 0.70 -0.95; Zn 0.38 1.50 0.92; Zn -1.52 -0.68 1.38; O 0.49 -1.57 1.52; Ga 0.34 -2.20 -0.22; O -1.44 -1.68 -0.40; Ga 2.01 0.29 -1.22; O -1.47 1.24 1.64; O 2.34 0.74 0.68; In -1.55 -0.26 -2.02; O 1.62 -1.58 -1.38; O -2.84 1.23 -1.12; Zn 0.15 2.41 -2.35; In 2.45 -1.05 2.10; O 0.57 3.36 0.49; H 0.34 -1.94 -2.84", "its_own_atoms'_wavenumbers_cm⁻¹": [3591, 1961, 1350, 1218, 981, 742, 529, 496, 398, 331, 317, 277], "formation_energy_eV": {"r²SCAN": -1.43, "HSE06": -1.28, "DD-PBE0": -1.32, "HISS": -1.7, "HSE06, relaxed": -1.28}, "to_add_for_a_free_energy_eV": {"against": "0.01 bar of H₂O"}, "lowest_form_of_the_other_sort": {"it_is": "a whole molecule", "its_anions": [{"atom": "O", "its_metals_(and_how_many_O_each_has)": "Ga at 2.11 Å (5 O), Zn at 2.17 Å (5 O)", "Bader_charge_e": -1.31}], "hydrogen": [{"nearest_O_Å": 1.005, "next_O_Å": 1.6, "between_those_O_Å": 2.58, "nearest_O's_metals": "Ga at 2.11 Å (5 O), Zn at 2.17 Å (5 O)", "other_H_Å": 1.672, "Bader_charge_e": 0.64}, {"nearest_O_Å": 1.045, "next_O_Å": 1.43, "between_those_O_Å": 2.48, "nearest_O's_metals": "Ga at 2.11 Å (5 O), Zn at 2.17 Å (5 O)", "other_H_Å": 1.672, "Bader_charge_e": 0.62}], "from_the_chosen_site_Å": 2.95, "film's_change": {"furthest_move": "Zn by 0.94 Å", "move_over_0.5_Å": "4 Zn and 1 O", "bonds_broken": "3 Zn–O", "bonds_made": "3 Zn–O"}, "atoms_within_3.5_Å_xyz": "O 0.00 0.00 0.00; H -0.33 0.48 -0.82; H -0.65 -0.79 0.22; Ga 0.79 0.71 1.82; Zn 1.38 -1.65 -0.32; O 1.61 -0.98 1.61; O -1.50 -1.90 0.53; O -0.89 0.81 -2.28; O 0.43 2.39 0.97; O 0.33 -1.90 -1.96; O -0.84 0.38 2.74; O -2.53 1.53 0.22; O 2.12 1.15 -1.79; Zn -1.63 -2.21 -1.38; In -2.59 -0.31 1.64; Ga 0.01 -0.54 -3.16; Ga -2.82 0.96 -1.68; In 1.53 2.99 -0.85", "its_own_atoms'_wavenumbers_cm⁻¹": [2916, 2197, 1597, 1258, 1008, 940, 430, 330, 270], "formation_energy_eV": {"r²SCAN": 0.09, "HSE06": 0.43, "DD-PBE0": 0.41, "HISS": 0.41, "HSE06, relaxed": 0.43}, "to_add_for_a_free_energy_eV": {"against": "0.01 bar of H₂O"}}}], "two_hydroxyls_over_the_whole_molecule_eV": {"r²SCAN": -1.52, "HSE06": -1.71, "DD-PBE0": -1.74, "HISS": -2.1, "HSE06, relaxed": -1.71}, "notes": ["At charge 0, the film doesn't go back once the defect is undone, but in r²SCAN stays 0.42 eV over where it began.", "In the form of the other sort, the film doesn't go back once the defect is undone, but in r²SCAN stays 0.24 eV over where it began."], "note_on_the_runs": "A run of rough relaxations has up to four, with the time of all and the steps of the longest.", "run_times": ["rough r²SCAN relaxations of a search, in our DFT code, 47 runs (162 to 165 atoms): 274 to 2,046 s each on 4 vCPUs (AMD EPYC, Intel Xeon).", "relaxations with a learned potential, and not DFT (165 atoms): 6 s on one shared H100.", "r²SCAN relaxation and single point, in our DFT code, 5 runs (162 to 165 atoms): 141 to 349 s each on 8 vCPUs (AMD EPYC, Intel Xeon).", "single points in HSE06, DD-PBE0, HISS, with the search for lower states, in our DFT code, 2 runs (165 atoms): 39 to 59 s each on one H100.", "HSE06 relaxation and single point, in our DFT code, 2 runs (165 atoms): 24 s each on one H100.", "r²SCAN force constants by finite differences, in our DFT code, 3 runs (162 to 165 atoms): 497 to 812 s each on 8 vCPUs (AMD EPYC, Intel Xeon).", "the molecule H₂O in each method, with its modes, in our DFT code (3 atoms): 463 s on 8 vCPUs (Intel Xeon).", "rough r²SCAN relaxations of a search, in our DFT code (162 atoms): 36 s on 8 vCPUs (AMD EPYC).", "single points in HSE06, DD-PBE0, HISS, with the search for lower states, in our DFT code (162 atoms): 43 s on one H200.", "HSE06 relaxation and single point, in our DFT code (162 atoms): 19 s on one H200.", "single points in r²SCAN, HSE06, DD-PBE0, HISS, with the search for lower states, in our DFT code (162 atoms): 98 s on one H200.", "single points in HSE06, with the search for lower states, in our DFT code (162 atoms): 36 s on one H200."]}